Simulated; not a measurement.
{"formula": "Cs2Ce2NpS6", "space_group": "C2/m", "property": "Mössbauer parameters", "of": {"nucleus": "237Np"}, "method": {"name": "r²SCAN+rVV10", "program": "dft", "known_error": "In our tests its isomer shifts missed 6 measured ones by 6 mm/s on average, of a range of 92."}, "notes": ["The parameters are for atoms at rest. They are calculated with harder PAW data than usual. Velocities are for the γ ray of 59.54 keV. The coupling is eQVzz, for the ground level's tabulated quadrupole moment Q of +3886 mb (Stone, IAEA, INDC(NDS)-0833, 2021).", "The isomer shift is against NpAl₂, from the density at the nucleus by a straight line that is fitted to the measured shifts of 6 sites. So few sites, of which only one is in a metal, make the known error itself unsure. The one of Np(VI) was missed by 16 mm/s when it was left out of the fit. We haven't compared this nucleus's calculated couplings with measured ones.", "Spin–orbit coupling is left out, which can move the gradients at and beside Ce and Np. In our tests it moved some heavy elements' by next to nothing, and Bi's in Bi₂Se₃ by over half.", "The gradients are those of the magnetic state, whose order, uneven filling of the orbitals or slight distortion can give a site a gradient or an asymmetry that the structure's symmetry forbids.", "The remaining notes are on the crystal's structure and ground state.", "r²SCAN leaves the 4f electron of trivalent Ce at the Fermi level, which can make an insulator a metal. A partly filled 4f shell has several states in r²SCAN, and a calculation can end in one that is up to 0.1 eV per atom above the lowest.", "A partly filled 5f shell has several states in r²SCAN, and a calculation can end in one that is up to 0.1 eV per atom above the lowest, with another gap and another ranking of the magnetic orders.", "The ground state's moments on neptunium are the spins alone, without the orbital moments that spin–orbit coupling brings. The real moments on neptunium, and their order, may be quite different, or they may vanish.", "r²SCAN puts the filled 5f levels of neptunium too high and the empty ones too low, so the real gap may be much wider than r²SCAN's.", "r²SCAN+rVV10 can choose the wrong magnetic order, or give one to a crystal that really has none."], "caution": "The crystal's structure or ground state is in some doubt; see the notes after the results.", "values": {"sites": {"Np": {"isomer_shift_mm_per_s": -1, "quadrupole_coupling_mm_per_s": null}}}, "structure": {"cell": {"a": 7.218, "b": 12.432, "c": 8.489, "beta": 106.76}, "sites": [["Cs", "4g", 0, 0.1704, 0], ["Ce", "4h", 0, 0.3341, 0.5], ["Np", "2c", 0, 0, 0.5], ["S", "4i", 0.2557, 0, 0.3197], ["S", "8j", 0.2203, 0.1607, 0.6798]], "relaxed_in": "r²SCAN+rVV10", "starting_structure": "a calculated one from the Alexandria database"}, "ground_state": {"method": "r²SCAN+rVV10", "program": "dft", "energy_above_hull_meV_per_atom": 10, "magnetic_order": "ferromagnetic", "kind_of_order_is_decided_in_this_method": false}, "notes_on_the_results": {"notes": ["At Np the calculation gives a quadrupole coupling eQVzz of +27.40 mm/s, from Vzz = +14.0 at 61° to its shortest bond (to S) and η = 0.20, with Vzz in 10²¹ V/m².", "No quadrupole coupling is given as a value, since the f shell may be partly filled, and this calculation can't be relied on for which of its orbitals are filled.", "No hyperfine field is given, since at Np it usually comes mostly from the 5f electrons' orbital moment, which needs spin–orbit coupling.", "The remaining notes are on the crystal's structure and ground state.", "The magnetic order is undecided, since the lowest states are too close to rank with confidence."]}, "run_times": {"this_property": ["r²SCAN+rVV10 single point with electric field gradients (11 atoms, 144 k-points, spin-polarised, 800 eV cutoff): 5.9 min on 16 vCPUs (Intel Xeon)."]}}